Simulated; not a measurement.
{"title": "HCl breaking the Si–N back bond (to *N) of (*N)₂(*NH)SiF, on amorphous Si₃N₄ with 4.3 F and 4.3 NH per nm², at site 2", "sort": "cleavage of a back bond", "process": "chemical etching, by neutral molecules or atoms in a vacuum, with no ions, light or solvent", "equation": "(*N)₂(*NH)SiF + HCl(g) → (*N)(*NH)SiClF + *NH", "notation": "A star marks an atom that is bound to the rest of the solid, a dot a dangling bond, and (g) one molecule or atom in the gas.", "surface": "amorphous Si₃N₄ with 4.3 F and 4.3 NH per nm². The values are those of this slab's site 2 alone, and a glass's other sites can differ widely, even with the same formula.", "molecules": ["HCl, hydrogen chloride"], "series": [{"series": "A molecule breaks one of a surface atom's bonds (the proton's relay: none; the surface: amorphous Si₃N₄ with 4.3 F and 4.3 NH per nm²; the site: 2; the bond: to *N (a back bond); the atom's end groups: F; the atom's bonds to the solid: 3)", "what_changes": "the etchant", "here": "HCl"}, {"series": "A molecule breaks one of a surface atom's bonds (the etchant: HCl; the proton's relay: none; the surface: amorphous Si₃N₄ with 4.3 F and 4.3 NH per nm²; the site: 2; the atom's end groups: F; the atom's bonds to the solid: 3; the kind of bond: one to the solid)", "what_changes": "the bond", "here": "to *N (a back bond)"}, {"series": "A molecule breaks one of a surface atom's bonds (the etchant: HCl; the proton's relay: none; the atom's end groups: F; the atom's bonds to the solid: 3; the kind of bond: one to the solid)", "what_changes": "the surface and its site, and where an atom has unlike bonds the one that breaks", "here": "amorphous Si₃N₄ with 4.3 F and 4.3 NH per nm²; site 2; (*N)₂(*NH)SiF; bond to *N (a back bond)"}, {"series": "A molecule breaks one of a surface atom's bonds (the etchant: HCl; the proton's relay: none; the surface: amorphous Si₃N₄ with 4.3 F and 4.3 NH per nm²; the site: 2; the atom's end groups at first: F; the kind of bond: one to the solid; the earlier steps' gas: HF)", "what_changes": "the number of earlier steps on that atom, and where an atom has unlike bonds the one that breaks", "here": "0, (*N)₂(*NH)SiF, bond to *N (a back bond)"}], "method": {"slab": "The slab was cut from a glass that learned NEP potentials quenched from the melt, and that r²SCAN+rVV10 relaxed to zero stress. Its lower part is held, and the cut bonds there are capped with H. The learned PET-MAD-S 1.6 annealed both the glass and the slab's top, and r²SCAN+rVV10 then chose among several forms. For this record DFT relaxed all but the 39 held atoms of the slab's 95 (Si₃₁N₄₁H₁₈F₅), in a periodic cell of 10.73 by 10.87 Å at 87° (1.16 nm²) that is 22.5 Å high. The cell's sides and the held atoms' places were set beforehand, with our DFT code, another plane-wave PAW code.", "dft": "Plane-wave PAW DFT in VASP 6.6.1, with a cutoff of 500 eV, the Γ point alone, Gaussian smearing of 0.01 eV and a dipole correction. Each gas is one molecule in a box, at the same cutoff. The PAW datasets are VASP's Cl_h, F_GW_new, H_GW, N_GW_new and Si, whose projectors are applied in real space on slabs. Structures were converged on r²SCAN+rVV10's own forces, to 0.03 eV/Å unless a doubt says otherwise, by our optimiser, in which a learned potential only chooses the next point. Each energy is then a single point from a fresh start, with its total moment held at a whole number. Where a closed shell on a slab had orbitals that polarise easily, or a narrow gap, a start with opposed moments was tried too, and a triplet if that won, if the gap was narrow or, in r²SCAN+rVV10, if one atom had filled and empty levels close together. A molecule with a small gap was tried at other total moments. Other methods began from r²SCAN+rVV10's moments, and on a slab kept an open shell's total. The lowest state is given, and that search can miss a lower one. The values in HSE06-D3(BJ), rev-vdW-DF2 and RPBE are such single points on r²SCAN+rVV10's structures, and not those methods' own minima or saddles. RPBE has no dispersion term, so can put a state that dispersion binds, as it does a large adsorbed molecule, far too high. Short launches in RPBE start each run, seed its spins, and print the charges of r²SCAN+rVV10's orbitals, which they then hold still. Their energies and forces, of which VASP can warn, aren't used. HSE06's exact exchange is on VASP's coarser grid (PRECFOCK = Fast), which by an estimate puts about 1% of such cases off by 0.02 to 0.05 eV, or over 10% of a small value.", "search": "Paths were searched with the potential PET-MAD (PET-MAD-S 1.6, learned from r²SCAN without spin), with D3(BJ) added. From 2 choices of reacting atoms it relaxed 96 poses with the bonds half made, tried to climb from 2 of them to saddles, and drove the bonds from 10 other starts, and found 12 paths, repeats included. 4 of the lowest paths were then tried in DFT. The record gives one that runs downhill from the gas if there is one, and otherwise the lowest, preferring those without side reactions. Each saddle has a negative curvature in DFT, and was followed down on both sides. A lower path, or another reaction altogether, may exist. Any barrier between the gas and the path's start wasn't searched for in DFT. Beside those counts, a second search from 27 new starts, with another learned potential, offered DFT two further paths. The lowest product was also sought by a second search, from new starts.", "zero_point_terms": "They are harmonic, from the vibrations of 10 atoms at and around the reacting bonds, with all the others held. DFT's are from central differences of 0.03 Å, which soften the turning of an X–H, so that a free H₂'s or HF's reads up to about 200i cm⁻¹. "}, "known_errors": ["Where 17 saddles from the same search were set against experiments, mostly for small molecules on silicon and metals, r²SCAN+rVV10's energy from the gas was off by 0.38 eV on average (70% of their mean size), and too low in 16. Against seven measured activation energies of eliminations from silanes, halodisilanes and germanes in the gas, r²SCAN+rVV10 with zero-point terms was off by 0.18 eV on average (8%), and missed our mark on the changes between like reactions (0.28 eV off, or about 100% of their mean size). On those molecules ωB97M-V (7%) and CCSD(T) (5%) met our marks. The highest step of one atom's removal didn't predict the measured activation energies of eight whole etches of Si and SiO₂, and missed our mark. Three of those, all by halogens or their atoms, had a stage for which no path to a stable product was found, and the other five were off by 0.8 eV on average (about 80%). These checks, and any counts of repeated searches, are from calculations in our DFT code, another code. The quickest 26 of 28 steps that were searched afresh in both codes had the same sort of outcome, though in one a search found only a part of the path. Their r²SCAN+rVV10 barriers and other energies differed by a mean 0.018 eV (under 2%), and by at most 0.05 eV but for two reaction energies (0.13 and 0.28 eV), whose searches probably found different products. The other 2 weren't compared.", "In a random 44 steps with a whole barrier, a harder search from another seed moved that by a mean 0.04 eV (3%), and lowered no highest saddle by over 0.05 eV, but in two it found only a barrier 0.3 or 0.5 eV (5 or 48%) higher. Of eight with a partial or stray path, it lowered one by 1.05 eV (75% of those barriers' mean). Of 11 with no barrier, it gave a saddle in one. ", "Energies are electronic ones, extrapolated to no smearing, with no zero-point, thermal or entropy terms and no spin–orbit coupling. They hold for this slab and coverage, and the slab's size wasn't varied for this case."], "doubts": ["This is one patch of 1.2 nm² of one glass, whose sites differ from each other and from other patches'. Its top has tetrahedra that share an edge, which may be unusually reactive.", "Some of these results are doubtful; see the notes after them."], "reacting_bonds": {"mechanism_searched": "The reacting Si atom gains Cl, and the N atom from which it parts gains H.", "site_and_mechanism": "directly", "bonds_to_form": ["Si62–Cl96", "N56–H97"], "bonds_to_break": ["Cl96–H97", "Si62–N56"]}, "outcome": "One saddle was found on the path.", "values": [{"quantity": "barrier", "definition": "The energy of the saddle less that of the path's start.", "eV": {"r²SCAN+rVV10": 1.12, "HSE06-D3(BJ)": 1.16, "rev-vdW-DF2": 1.12, "RPBE": 1.3}, "agreement": "The slab's 3 methods with dispersion span 0.04 eV, or 4% of r²SCAN+rVV10's value.", "zero_point_term_to_add_eV": {"r²SCAN+rVV10": 0.07}}, {"quantity": "saddle's energy from the gas", "definition": "The energy of the saddle less that of the reactants apart. It's negative where the saddle lies below the gas's level.", "eV": {"r²SCAN+rVV10": 0.72, "HSE06-D3(BJ)": 0.74, "rev-vdW-DF2": 0.73, "RPBE": 1.24}, "agreement": "The slab's 3 methods with dispersion agree on the sign, and span 0.02 eV, or 3% of r²SCAN+rVV10's value. RPBE, without dispersion, has the same sign as r²SCAN+rVV10.", "zero_point_term_to_add_eV": {"r²SCAN+rVV10": 0.12}}, {"quantity": "reverse barrier", "definition": "The energy of the saddle less that of the path's end.", "eV": {"r²SCAN+rVV10": 0.56, "HSE06-D3(BJ)": 0.61, "rev-vdW-DF2": 0.38, "RPBE": 0.42}, "agreement": "The slab's 3 methods with dispersion span 0.23 eV, or 41% of r²SCAN+rVV10's value.", "zero_point_term_to_add_eV": {"r²SCAN+rVV10": -0.07}}, {"quantity": "adsorption energy"}, {"quantity": "reaction energy", "definition": "The energy of the path's end less that of the reactants apart. It's negative where the step releases energy. The product is the minimum in which this path ends, and may not be the lowest.", "eV": {"r²SCAN+rVV10": 0.15, "HSE06-D3(BJ)": 0.13, "rev-vdW-DF2": 0.35, "RPBE": 0.83}, "agreement": "The slab's 3 methods with dispersion agree on the sign, and span 0.22 eV, or 147% of r²SCAN+rVV10's value. RPBE, without dispersion, has the same sign as r²SCAN+rVV10.", "zero_point_term_to_add_eV": {"r²SCAN+rVV10": 0.19}}, {"quantity": "reaction energy to the lowest product found", "definition": "The same equation's energy, to the lowest product of a separate search over sites and conformers, which a learned potential proposed and DFT relaxed. No path to that product was calculated. This case's series take this value. Its route or site: directly. In it N48 is bonded to H97, Si31 and Si61; Si62 is bonded to F92, N56, N68 and Cl96; Cl96 is bonded to Si62; H97 is bonded to N48.", "eV": {"r²SCAN+rVV10": -1.67, "HSE06-D3(BJ)": -1.69, "rev-vdW-DF2": -1.4, "RPBE": -1.05}, "agreement": "The slab's 3 methods with dispersion agree on the sign, and span 0.29 eV, or 17% of r²SCAN+rVV10's value. RPBE, without dispersion, has the same sign as r²SCAN+rVV10."}], "states": {"about": "All of these are r²SCAN+rVV10's, unless a key names another method. An atom's number is its place in the cell, and a bonded neighbour is any atom within about 1.3 times the sum of the covalent radii, which at a saddle can be a mere contact. Energies count from the surface before the step, with any arriving gas far away. An imaginary wavenumber is from DFT's curvature along a direction that the optimiser's model gave, so its size is roughly a lower limit. Stiff vibrations are the harmonic ones above 1300 cm⁻¹, of the atoms around the reacting bonds alone. A slab's gap and edges are those of the whole thin slab at its k-points, surface states and underside included, so they aren't the material's own. Where a molecule has no bound empty level, its LUMO is a state of its box. The dipole is the whole cell's, and is positive where its positive end is on top. Bader's charges are from VASP's smooth valence density, in basins that critic2 found, and in tests lay up to 0.23 e from those of our DFT code (about 6% of Si's, and 10% of H's). ", "in_order": [{"state": "the surface before the step", "is": "a minimum", "lengths_Å": {"Si62–N56": 1.8}, "stiff_vibrations_per_cm": [3590], "bonded_neighbours_Å": {"N56": "Si60 1.71, Si51 1.72, Si62 1.80", "Si62": "F92 1.59, N68 1.69, N56 1.80, N48 1.84"}, "bader_charges_e": {"N56": -2.3, "Si62": 3.12}, "gap_eV": {"r²SCAN+rVV10": 4.04, "HSE06-D3(BJ)": 4.96}, "band_edges_from_the_vacuum_eV": {"r²SCAN+rVV10": {"highest_filled": -6.24, "lowest_empty": -2.2}, "HSE06-D3(BJ)": {"highest_filled": -6.93, "lowest_empty": -1.96}}, "dipole_e_Å": -0.63}, {"state": "the arriving gas", "is": "a molecule of HCl", "lengths_Å": {"Cl96–H97": 1.28}, "stiff_vibrations_per_cm": [2979], "bonded_neighbours_Å": {"Cl96": "H97 1.28", "H97": "Cl96 1.28"}, "bader_charges_e": {"Cl96": -0.3, "H97": 0.3}, "homo_lumo_gap_eV": {"r²SCAN+rVV10": 7.79, "HSE06-D3(BJ)": 8.3}}, {"state": "the path's start", "is": "a minimum", "energy_eV": -0.4, "lengths_Å": {"Si62–Cl96": 4.4, "N56–H97": 3.35, "Cl96–H97": 1.33, "Si62–N56": 1.8}, "stiff_vibrations_per_cm": [2311, 3571], "bonded_neighbours_Å": {"N56": "Si60 1.71, Si51 1.71, Si62 1.80", "Si62": "F92 1.59, N68 1.69, N56 1.80, N48 1.84", "Cl96": "H97 1.33", "H97": "Cl96 1.33"}, "bader_charges_e": {"N56": -2.3, "Si62": 3.12, "Cl96": -0.43, "H97": 0.38, "sum over the atoms from the gas": -0.05}, "gap_eV": {"r²SCAN+rVV10": 4.09, "HSE06-D3(BJ)": 5.02}, "dipole_e_Å": -0.89}, {"state": "the saddle", "is": "a saddle", "energy_eV": 0.72, "lengths_Å": {"Si62–Cl96": 2.61, "N56–H97": 1.08, "Cl96–H97": 1.93, "Si62–N56": 2.06}, "angles_deg": {"H97–Cl96–Si62": 56, "N56–Si62–Cl96": 73, "Cl96–H97–N56": 137, "Si62–N56–H97": 84}, "stiff_vibrations_per_cm": [2527, 3525], "bonded_neighbours_Å": {"N56": "H97 1.08, Si51 1.77, Si60 1.78, Si62 2.06", "Si62": "F92 1.59, N68 1.68, N48 1.88, N56 2.06, Cl96 2.61", "Cl96": "Si62 2.61", "H97": "N56 1.08"}, "bader_charges_e": {"N56": -2.1, "Si62": 3.04, "Cl96": -0.72, "H97": 0.52, "sum over the atoms from the gas": -0.2}, "gap_eV": {"r²SCAN+rVV10": 4.01, "HSE06-D3(BJ)": 4.94}, "dipole_e_Å": -1.13}, {"state": "the path's end", "is": "a minimum", "energy_eV": 0.15, "lengths_Å": {"Si62–Cl96": 2.16, "N56–H97": 1.02, "Cl96–H97": 2.51, "Si62–N56": 3.13}, "stiff_vibrations_per_cm": [3381, 3524], "bonded_neighbours_Å": {"N56": "H97 1.02, Si60 1.68, Si51 1.69", "Si62": "F92 1.63, F91 1.79, N68 1.70, N48 1.86, Cl96 2.16", "Cl96": "Si62 2.16", "H97": "N56 1.02"}, "bader_charges_e": {"N56": -2.01, "Si62": 3.12, "Cl96": -0.75, "H97": 0.47, "sum over the atoms from the gas": -0.28}, "gap_eV": {"r²SCAN+rVV10": 4.25, "HSE06-D3(BJ)": 5.12}, "dipole_e_Å": -0.72, "other_bonds_since_the_reactants": "Si62–F91 formed"}]}, "structures": {"about": "Positions in Å of the reacting groups and the atoms that hold them, with the vacuum along +z. The minima and saddles are r²SCAN+rVV10's. The slab is periodic in its plane, so two bonded atoms may be printed a cell apart.", "the path's start": "N48 7.79 2.45 11.42; Si51 3.66 2.46 11.63; N56 4.75 1.27 12.21; Si60 3.80 -0.15 12.24; Si62 6.47 1.75 12.49; N68 7.38 0.39 12.89; F91 8.98 3.05 13.73; F92 6.30 2.79 13.68; Cl96 4.29 -0.25 15.75; H97 3.29 -0.08 14.90", "the saddle": "N48 7.85 2.44 11.43; Si51 3.60 2.50 11.63; N56 4.67 1.32 12.40; Si60 3.73 -0.19 12.28; Si62 6.64 1.81 12.73; N68 7.55 0.41 12.90; F91 9.02 3.02 13.73; F92 6.42 3.21 13.46; Cl96 5.67 1.02 15.02; H97 4.59 1.44 13.47", "the path's end": "N48 8.10 2.51 11.39; Si51 3.60 2.45 11.65; N56 4.50 1.21 12.36; Si60 3.64 -0.22 12.31; Si62 7.38 2.22 13.08; N68 7.56 0.54 12.87; F91 8.97 2.82 13.63; F92 6.72 3.71 13.09; Cl96 6.54 1.94 15.05; H97 4.79 1.47 13.31"}, "notes_on_the_results": {"doubts": ["In the path's end F91 bridges Si61 and Si62, which the equation doesn't show."]}, "run_times": ["search for the lowest product with the learned potential PET-MAD and D3(BJ) (97 atoms): 303 s on 16 vCPUs (Intel Xeon).", "search for the step's paths with the learned potential PET-MAD and D3(BJ) (97 atoms): 887 s on 16 vCPUs (AMD EPYC).", "starts for a second search with the learned potential PET-MAD and D3(BJ) (97 atoms): 191 s on 8 vCPUs (Intel Xeon).", "searches for saddles and their ends with a learned potential, and not DFT (97 atoms): 29 s on one shared H100.", "single points on a second search's paths with the learned potential PET-MAD and D3(BJ) (97 atoms): 74 s on 4 vCPUs (AMD EPYC).", "r²SCAN+rVV10 relaxation in VASP, with the learned potential PET-MAD choosing the steps (95 atoms): 328 s on 16 vCPUs (AMD EPYC).", "r²SCAN+rVV10 single point in VASP, after a rough start in RPBE, 10 runs (95 to 97 atoms): 169 to 501 s each on 32 vCPUs (AMD EPYC, Intel Xeon).", "r²SCAN+rVV10 relaxation of a molecule in VASP, with the learned potential PET-MAD choosing the steps (2 atoms): 57 s on 8 vCPUs (AMD EPYC).", "r²SCAN+rVV10 single point of a molecule in VASP, after a rough start in RPBE (2 atoms): 91 s on 8 vCPUs (AMD EPYC).", "r²SCAN+rVV10 search for saddles and their ends in VASP, with the learned potential PET-MAD choosing the steps (97 atoms): 3,313 s on 32 vCPUs (Intel Xeon).", "r²SCAN+rVV10 relaxation in VASP, with the learned potential PET-MAD choosing the steps, 6 runs (97 atoms): 230 to 486 s each on 32 vCPUs (AMD EPYC, Intel Xeon).", "first guesses at the step's saddles with the learned potential PET-MAD and D3(BJ) (97 atoms): 303 s on 16 vCPUs (AMD EPYC).", "relaxations with a learned potential, and not DFT (97 atoms): 16 s on one shared H100.", "checks of the proposed structures with the learned potential PET-MAD and D3(BJ) (97 atoms): 34 s on 8 vCPUs (Intel Xeon).", "rev-vdW-DF2 single point in VASP, after a rough start in RPBE, 5 runs (95 to 97 atoms): 97 to 1,320 s each on 16 vCPUs (AMD EPYC, Intel Xeon).", "RPBE single point in VASP, after a rough start in RPBE, 5 runs (95 to 97 atoms): 80 to 194 s each on 16 vCPUs (AMD EPYC, Intel Xeon).", "HSE06-D3(BJ) single point in VASP, after a rough start in RPBE, 5 runs (95 to 97 atoms): 182 to 279 s each on 32 vCPUs (AMD EPYC).", "rev-vdW-DF2 single point of a molecule in VASP, after a rough start in RPBE (2 atoms): 48 s on 8 vCPUs (AMD EPYC).", "RPBE single point of a molecule in VASP, after a rough start in RPBE (2 atoms): 26 s on 8 vCPUs (AMD EPYC).", "HSE06-D3(BJ) single point of a molecule in VASP, after a rough start in RPBE (2 atoms): 37 s on 8 vCPUs (AMD EPYC).", "r²SCAN+rVV10 force constants by finite differences in VASP, 4 runs (95 to 97 atoms): 2,193 to 2,507 s each on 32 vCPUs (AMD EPYC, Intel Xeon).", "r²SCAN+rVV10 force constants by finite differences in VASP (2 atoms): 359 s on 8 vCPUs (AMD EPYC)."]}